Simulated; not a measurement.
{"formula": "Sr3CaTe4", "space_group": "Cmmm", "property": "Seebeck coefficient against doping and temperature", "of": {"carriers": "electrons"}, "method": {"name": "Boltzmann equation at a constant relaxation time, on HSE06's bands with spin–orbit coupling, as our own script fitted them to its levels and r²SCAN's", "program": "The DFT code and BoltzTraP2 26.3.1", "known_error": "In our only tests with gaps over 1 eV in r²SCAN, on three oxides and TiCoSb, whose gaps reach 2.2 eV, it fell short of all 14 measured coefficients, typically by a third."}, "notes": ["BoltzTraP2 interpolated the bands from 229 k-points that symmetry leaves distinct, and misses further points near the edges by about 1 meV.", "Each mass is that of one parabolic band with as many electrons and the same conductivity or Seebeck coefficient.", "The values without an axis are for grains of all orientations side by side.", "While one sign of carrier conducts, the coefficient depends on how the relaxation time changes with energy, and not on its length. The second set of values has scattering in proportion to the density of states, which in doped crystals missed measurements by more, nearly always falling short, and sometimes had the wrong sign.", "The highest power factor is sought among the dopings of 10¹⁷ to 10²¹ per cm³ that give the coefficient the carriers' own sign, and leave the Fermi level within 0.5 eV of the gap.", "Doping only moves the Fermi level in the static crystal's bands, which is crude at 10²¹ per cm³. Phonon drag and polarons are left out, and whether the crystal can be so doped or so heated isn't calculated.", "The remaining notes are on the crystal's structure and ground state.", "The gap in r²SCAN+rVV10 is typically 20 to 30% too narrow, by our tests.", "With spin–orbit coupling a gap in r²SCAN+rVV10 is usually too narrow, so it needn't be nearer the real one than the gap without."], "structure": {"cell": {"a": 9.32, "b": 13.178, "c": 4.659}, "sites": [["Sr", "2a", 0, 0, 0], ["Sr", "4f", 0.25, 0.25, 0.5], ["Ca", "2b", 0.5, 0, 0], ["Te", "4h", 0.2584, 0, 0.5], ["Te", "4i", 0, 0.2543, 0]], "relaxed_in": "r²SCAN+rVV10", "starting_structure": "a calculated one from the Alexandria database"}, "values": {"net_doping_per_cm3": [1e+18, 1e+19, 1e+20, 1e+21], "seebeck_coefficient_microvolt_per_K": {"300 K": [-478, -283, -112, -28], "600 K": [-568, -371, -184, -56], "900 K": [-622, -424, -232, -81]}, "seebeck_coefficient_with_scattering_by_density_of_states_microvolt_per_K": {"300 K": [-421, -232, -79, -16], "600 K": [-517, -321, -141, -33], "900 K": [-571, -374, -185, -51]}, "seebeck_coefficient_by_axis_microvolt_per_K": {"a": {"300 K": [-482, -286, -112, -28], "600 K": [-569, -372, -184, -56], "900 K": [-622, -424, -232, -82]}, "b": {"300 K": [-472, -278, -111, -28], "600 K": [-565, -368, -182, -56], "900 K": [-620, -422, -230, -81]}, "c": {"300 K": [-482, -286, -113, -29], "600 K": [-570, -373, -185, -56], "900 K": [-623, -425, -233, -81]}}, "conductivity_over_relaxation_time_1e18_per_ohm_m_s": {"300 K": [0.079, 0.79, 7.8, 70], "600 K": [0.078, 0.78, 7.7, 69], "900 K": [0.076, 0.76, 7.5, 69]}, "conductivity_over_relaxation_time_by_axis_1e18_per_ohm_m_s": {"a": {"300 K": [0.077, 0.77, 7.8, 69], "600 K": [0.077, 0.77, 7.6, 69], "900 K": [0.075, 0.75, 7.4, 69]}, "b": {"300 K": [0.084, 0.83, 8.0, 69], "600 K": [0.08, 0.79, 7.8, 69], "900 K": [0.077, 0.77, 7.5, 68]}, "c": {"300 K": [0.076, 0.77, 7.8, 71], "600 K": [0.077, 0.77, 7.6, 70], "900 K": [0.075, 0.75, 7.5, 70]}}, "fermi_level_above_the_conduction_band_bottom_eV": {"300 K": [-0.07, -0.01, 0.09, 0.39], "600 K": [-0.21, -0.08, 0.06, 0.38], "900 K": [-0.36, -0.18, 0.02, 0.37]}, "conductivity_mass_in_electron_masses": {"300 K": [0.36, 0.36, 0.36, 0.4], "600 K": [0.36, 0.36, 0.37, 0.41], "900 K": [0.37, 0.37, 0.38, 0.41]}, "seebeck_mass_in_electron_masses": {"300 K": [0.89, 0.89, 0.89, 0.94], "600 K": [0.89, 0.89, 0.9, 0.95], "900 K": [0.9, 0.9, 0.9, 0.95]}, "highest_power_factor_over_relaxation_time_1e10_W_per_m_K2_s": {"300 K": 9.9, "600 K": 28, "900 K": 50}, "doping_at_that_power_factor_per_cm3": {"300 K": 7e+19, "600 K": 2e+20, "900 K": 4e+20}, "seebeck_coefficient_at_that_power_factor_microvolt_per_K": {"300 K": -134, "600 K": -135, "900 K": -132}, "gap_of_these_bands_eV": 2.09}, "ground_state": {"method": "r²SCAN+rVV10", "program": "dft", "energy_above_hull_meV_per_atom": 8, "magnetic_order": "none"}, "notes_on_the_results": {"notes": ["The bands are r²SCAN's, corrected by a fit to HSE06's own levels at 45 k-points. Near the edges the fit misses a point that is left out of it by about 1 meV, on average.", "The bands have a gap of 2.09 eV, against a gap of 1.79 eV in r²SCAN with spin–orbit coupling.", "Within 0.3 eV of their bottom, the conduction bands have minima at the zone-boundary point k = (0, 1, 0.5) (one valley, shared by 2 bands) and at Γ (one valley, 0.01 eV higher). Here k is in the reciprocal axes of the conventional cell. Valleys with a barrier of under 15 meV between them count as one."]}, "run_times": {"this_property": ["r²SCAN single point, 2 runs (8 atoms): 9 s (32 k-points) and 17 s (128 k-points) on 4 vCPUs (AMD EPYC).", "r²SCAN single point with band energies, 2 runs (8 atoms, 32 k-points): 12 s (bands at 22 k-points) and 26 s (bands at 79 k-points) on 4 vCPUs (AMD EPYC).", "r²SCAN+SOC single point with band energies, 4 runs (8 atoms, 32 k-points): from 8 s (bands at 33 k-points) to 19 s (bands at 116 k-points) on 16 vCPUs, summing to 56 s.", "r²SCAN+SOC single point with band energies (8 atoms, 32 k-points, bands at 6 k-points): 34 s on 4 vCPUs (Intel Xeon).", "Gaussian-process model of a hybrid's correction to the bands, 3 runs: 1 to 2 s each on 4 vCPUs (AMD EPYC), summing to 4 s.", "HSE06+SOC single point with band energies, 2 runs (8 atoms, 12 k-points, light settings): 64 s (bands at 22 k-points) and 2.5 min (bands at 17 k-points) on 16 vCPUs.", "BoltzTraP2, band interpolation and Boltzmann transport (8 atoms, 7 bands, 229 irreducible k-points): 9 s on 4 vCPUs (AMD EPYC).", "BoltzTraP2, band interpolation and search for valleys (8 atoms, 7 bands, 229 irreducible k-points): 7 s on 4 vCPUs (AMD EPYC).", "Together these used 81 vCPU-minutes."]}}